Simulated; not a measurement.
{"formula": "RbLaHgTe3", "space_group": "Cmcm", "property": "orbital make-up of the electronic states", "method": {"name": "r²SCAN+rVV10, with Löwdin's projections of the states", "program": "our DFT code", "known_error": "In our tests on 61 crystals, our DFT code and VASP agreed within 0.05 eV on a centre and 1 point on a share nine times in ten, but another choice of orbitals often changes a share by 10 to 60% of itself, and typically moves a centre by 0.1 eV, or by 0.3 for an early metal's d and 0.7 for a metal's p."}, "notes": ["Our DFT code projects the states on free atoms' orbitals, made orthogonal by Löwdin's method, and our own script averages over energy, so counts and shares are approximate.", "A shell's centre is the mean energy of the middle 80% of its filled states, over all its element's atoms, and its marks are the means around their 10% and 90% points. Its count includes its share of the bonds, so a formally empty shell has one too.", "Energies are from the valence-band top, and states are counted down to −12 eV, or −17 for Rb 4p, La 5d, Hg 5d, Te 5s and Te 5p. A shell may have gaps between its marks, so its centre is a mean and needn't be a level. Weight in a distant band can pull a mark far out, and the centre too.", "The shares of the highest filled and the lowest empty state are means over any states that are degenerate with them. Those within 0.3 eV can differ, since a flatter band nearby can outweigh that state.", "The d shell of La is wide enough to take in part of the neighbours' states, so its weight in the filled states can be too high.", "The f shell of La is empty in the free atom, so its count is mixed in from other states, and its weight in the filled states depends much on the projection.", "These states are calculated without spin–orbit coupling, which would split Hg 5d, Rb 4p and Te 5p.", "The remaining notes are on the crystal's structure and ground state.", "The gap in r²SCAN+rVV10 is typically 20 to 30% too narrow, by our tests.", "With spin–orbit coupling a gap in r²SCAN+rVV10 is usually too narrow, so it needn't be nearer the real one than the gap without."], "caution": "Some of these results are doubtful; see the notes after them.", "values": {"filled_shells": {"Rb 4p": {"electrons_per_atom": 6.0, "centre_eV": -11.01, "lower_mark_eV": -11.2, "upper_mark_eV": -10.5}, "La 5d": {"electrons_per_atom": 1.9, "centre_eV": null, "lower_mark_eV": null, "upper_mark_eV": -1.0}, "La 4f": {"electrons_per_atom": 0.2, "centre_eV": -0.86, "lower_mark_eV": -3.3, "upper_mark_eV": -0.3}, "Hg 5d": {"electrons_per_atom": 9.9, "centre_eV": -6.84, "lower_mark_eV": -7.1, "upper_mark_eV": -6.5}, "Te 5s": {"electrons_per_atom": 1.8, "centre_eV": -10.31, "lower_mark_eV": -11.0, "upper_mark_eV": -8.0}, "Te 5p": {"electrons_per_atom": 4.8, "centre_eV": -1.54, "lower_mark_eV": -3.6, "upper_mark_eV": -0.5}}, "shares_within_0.3_eV_of_the_valence_band_top_percent": {"Te 5p": 88, "La 4f": 6, "Hg 5d": 2, "La 5d": 2, "the rest": 2}, "shares_within_0.3_eV_of_the_conduction_band_bottom_percent": {"Te 5p": 33, "La 5d": 9, "Te 5s": 8, "La 4f": 1, "the rest": 48}, "shares_of_the_highest_filled_state_percent": {"Te 5p": 89, "La 4f": 7, "Hg 5d": 3, "the rest": 1}, "shares_of_the_lowest_empty_state_percent": {"Te 5p": 28, "Te 5s": 11, "La 5d": 9, "the rest": 52}}, "structure": {"cell": {"a": 4.621, "b": 15.892, "c": 12.085}, "sites": [["Rb", "4c", 0, 0.2482, 0.25], ["La", "4a", 0, 0, 0], ["Hg", "4c", 0, 0.5401, 0.25], ["Te", "4c", 0, 0.9266, 0.25], ["Te", "8f", 0, 0.3636, 0.5555]], "relaxed_in": "r²SCAN+rVV10", "starting_structure": "a calculated one from the Alexandria database"}, "ground_state": {"method": "r²SCAN+rVV10", "program": "our DFT code", "energy_above_hull_meV_per_atom": 0, "magnetic_order": "none"}, "notes_on_the_results": {"notes": ["Part of La 5d lies far down, among the s bands, which pull its lower mark down to −9.1 eV, and can pull its centre too, which comes out at −2.47 eV, so neither is given as a value.", "The highest energy at which Rb 4p holds most of the states is −10.79 eV, with no empty range between that and the next filled states.", "The rest of the states lies in shells that aren't named, such as most elements' outer s, or in no orbital, as between the atoms. At the conduction-band bottom it is so large that the named shells are a poor description. Most metals' empty p shells aren't projected on, so their neighbours' counts and shares take in part of that weight."]}, "run_times": {"this_property": ["Our DFT code, r²SCAN+rVV10 single point with density of states (12 atoms, 108 k-points, 845-point k-mesh for the density of states): 1.7 min on 16 vCPUs (Intel Xeon)."]}}